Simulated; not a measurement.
{"material": "amorphous Fe₇₂B₁₉Ti₉", "nominal_atomic_percent": {"B": 19.0, "Fe": 72.0, "Ti": 9.0}, "how_its_cells_were_made": "The learned potential PET-OMat-S 1.0 cooled 4 melts of about 100 atoms (starting temperature 2600 to 3000 K) at 71 to 83 K/ps, with its pressure corrected to DFT's, to 45% of their starting temperature, and then to 300 K in a few ps. VASP, in r²SCAN at one k-point, with collinear spin from a ferromagnetic start, then relaxed each glass's atoms and volume at 0 K. So fast a quench leaves more disorder than a real glass has, and the composition may really crystallise or unmix.", "cell": "Number 4 of 4. One cell's values scatter about the glass's.", "atoms_in_the_cell": {"B": 20, "Fe": 74, "Ti": 9}, "structure": {"method": "A learned potential's quench, relaxed in r²SCAN by VASP.", "cubic_cell_side_angstrom": 10.419, "positions_angstrom": {"B": [[5.22, 8.28, 2.43], [3.07, 8.47, 7.43], [1.56, 5.81, 1.55], [3.86, 7.44, 3.3], [0.13, 0.69, 1.37], [5.49, 1.17, 6.17], [8.01, 6.47, 3.49], [8.73, 9.41, 4.73], [7.11, 1.5, 6.78], [4.91, 3.61, 8.15], [7.84, 0.14, 3.75], [9.77, 6.66, 6.2], [6.27, 8.32, 9.53], [4.44, 7.62, 6.59], [10.04, 2.27, 7.79], [5.78, 6.85, 5.65], [1.75, 2.23, 4.07], [3.22, 9.29, 0.1], [10.2, 8.43, 8.77], [1.13, 1.47, 8.16]], "Fe": [[7.65, 7.4, 5.29], [8.93, 8.57, 6.89], [10.15, 1.84, 9.97], [6.36, 3.78, 9.82], [1.54, 9.41, 1.22], [9.83, 9.38, 2.57], [2.25, 0.31, 4.9], [8.82, 3.07, 6.1], [7.26, 5.03, 2.07], [4.49, 9.82, 6.61], [4.18, 5.22, 9.36], [1.79, 0.8, 2.66], [6.34, 1.12, 0.03], [8.88, 0.63, 6.33], [6.91, 1.88, 4.63], [8.25, 1.04, 1.89], [8.3, 3.24, 0.71], [8.28, 7.95, 9.36], [0.29, 4.43, 0.27], [5.15, 3.96, 3.65], [0.2, 3.58, 4.49], [4.08, 2.62, 9.97], [5.11, 8.51, 4.62], [9.79, 9.77, 10.41], [5.63, 1.69, 8.19], [0.3, 9.63, 5.46], [0.83, 7.75, 7.02], [9.14, 5.28, 4.93], [1.8, 5.85, 9.26], [5.03, 4.75, 1.28], [6.93, 3.66, 7.47], [3.54, 2.88, 2.35], [6.82, 9.96, 5.56], [4.27, 10.3, 8.99], [6.0, 0.05, 2.62], [6.01, 2.49, 1.94], [5.04, 3.25, 6.01], [9.86, 7.62, 4.26], [2.8, 6.47, 7.25], [6.27, 7.05, 0.9], [6.58, 6.15, 9.1], [5.16, 9.21, 0.6], [2.79, 3.7, 4.97], [8.15, 1.75, 8.67], [4.35, 7.72, 8.98], [10.17, 2.65, 2.0], [7.49, 9.41, 0.68], [10.21, 10.37, 8.1], [8.29, 3.3, 3.39], [7.08, 10.05, 8.39], [3.48, 9.43, 2.76], [3.92, 0.75, 1.13], [3.22, 5.47, 3.0], [9.06, 3.96, 8.76], [1.27, 5.87, 4.88], [6.39, 7.98, 7.37], [8.09, 5.79, 7.21], [5.81, 6.48, 3.36], [1.79, 2.24, 0.79], [3.1, 4.25, 7.28], [1.49, 7.57, 2.86], [1.85, 8.43, 9.16], [5.27, 5.6, 7.23], [0.89, 1.85, 6.16], [7.33, 8.56, 3.23], [9.96, 6.4, 8.57], [1.5, 3.98, 2.63], [4.05, 5.82, 5.17], [1.59, 3.29, 8.93], [2.03, 10.15, 7.19], [8.57, 7.44, 1.63], [1.99, 0.49, 9.69], [8.54, 5.64, 0.01], [2.77, 4.47, 0.64]], "Ti": [[3.34, 1.8, 7.25], [0.45, 4.6, 6.95], [4.35, 1.29, 4.14], [2.57, 8.19, 5.14], [0.26, 7.36, 0.5], [9.87, 5.37, 2.53], [3.46, 7.12, 1.01], [9.97, 1.16, 3.99], [6.83, 4.82, 5.08]]}}, "density": {"method": "The volume that VASP's r²SCAN gave after the learned potential's quench.", "known_error": "Against 31 measured amorphous metals it was 3% high on average, and its root-mean-square error in a change was 9%.", "g_per_cm3": 7.02}}